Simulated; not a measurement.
{"formula": "K3ScCr2Se6", "space_group": "C2/m", "property": "refractive index and optical absorption", "method": {"name": "r²SCAN by independent particles, moved to HSE06's gap, without excitons, local fields, phonons or spin–orbit coupling", "program": "dft", "known_error": "We have no test on magnets, and in our tests on 54 other crystals with direct gaps over 1.2 eV, it missed the refractive index measured below the gap by 3% on average."}, "notes": ["In a magnet one shift for all transitions is crude, and those within an ion's own shell, which colour many such crystals, are missing.", "HSE06 can open a false gap in a magnetic chalcogenide, pnictide or intermetallic compound of V, Cr, Fe, Co or Ni that is really a metal, or make a real gap far too wide: in one of our tests three times the measured one.", "The onsets share the error of HSE06's gap. In our tests on 44 magnetic insulators of 3d metals, HSE06 missed the measured gap, mostly an edge of absorption, by 0.7 eV on average, and was usually too wide.", "Coordinates of k are in the reciprocal axes of the conventional cell.", "The remaining notes are on the crystal's structure and ground state.", "r²SCAN can choose the wrong magnetic order, or give one to a crystal that really has none."], "caution": "Some of these results are doubtful; see the notes after them.", "values": {"refractive_index_at_long_wavelengths": 2.58, "electronic_permittivity": 6.67, "refractive_index_at_589_nm": 3.14, "refractive_index_at_589_nm_by_polarisation": {"perpendicular to the ab plane": 2.66, "along b": 3.36, "along a": 3.36}, "birefringence_at_long_wavelengths": 0.279, "birefringence_at_589_nm": 0.708, "abbe_number": null, "onset_of_direct_absorption_at_1_per_μm_eV": 2.17, "onset_above_band_gap_eV": 0.42, "onset_of_direct_absorption_at_10_per_μm_eV": 2.27, "direct_absorption_at_589_nm_per_μm": 0.078, "efficiency_of_an_ideal_solar_cell_0.5_μm_thick_by_direct_absorption_percent": 15.0}, "structure": {"cell": {"a": 6.719, "b": 11.641, "c": 7.814, "beta": 106.72}, "sites": [["K", "2a", 0, 0, 0], ["K", "4g", 0, 0.3372, 0], ["Sc", "2d", 0, 0.5, 0.5], ["Cr", "4h", 0, 0.1669, 0.5], ["Se", "4i", 0.2153, 0, 0.6859], ["Se", "8j", 0.236, 0.3265, 0.6871]], "relaxed_in": "r²SCAN", "starting_structure": "a calculated one from the Alexandria database"}, "ground_state": {"method": "r²SCAN", "program": "dft", "energy_above_hull_meV_per_atom": 19, "magnetic_order": "ferromagnetic", "kind_of_order_is_decided_in_this_method": false}, "notes_on_the_results": {"notes": ["Every transition is moved up by 0.51 eV, which makes the least direct gap 2.06 eV, as in HSE06. The band gap in HSE06 is 1.76 eV, and without phonons nothing is absorbed between the two.", "The transition across r²SCAN's least direct gap, at a point near k = (0, 0.22, 0), is forbidden or nearly so: its Kane energy 2|p|²/m is under 0.01 eV. The first transition at that point whose mean Kane energy is 1 eV or more lies 0.34 eV higher.", "Some polarisation reaches 1 per μm at 2.16 eV, and at 2.27 eV all of them do, a spread of 0.10 eV. The first polarisation lies along a and the last perpendicular to the ab plane, 90° apart.", "Up to 9 eV, the mean ε₂, smoothed by 0.1 eV, has peaks of 6.8 at 3.8 eV, 7.9 at 4.7 eV, 4.4 at 7.1 eV and 5.1 at 8.1 eV.", "Light of 589 nm lies above the direct gap, so the index there is the real part of a complex one, which we haven't tested and which can change fast with the wavelength. The mean index rises by 0.1867 from 656 to 486 nm, for an Abbe number of 11.5, which doesn't count, since the crystal absorbs at or near those wavelengths.", "Sunlight (AM1.5G) offers 20.9 mA/cm² above the band gap of 1.76 eV, of which a film 500 nm thick on a mirror, with no reflection at its front, absorbs 11.3 by direct transitions. With only the radiative loss of a perfect absorber with that gap, a film's efficiency would be 15.0%. With so indirect a gap a real film also absorbs with a phonon's help, as silicon does, and could be far more efficient.", "The remaining notes are on the crystal's structure and ground state.", "The magnetic order is undecided, since the lowest states are too close to rank with confidence.", "The gap depends on the order: in r²SCAN and on the same k-points, another state, with opposed spins and no net moment, has a gap that is 0.07 eV wider.", "Without a U, the gap in r²SCAN of a compound with moments on an open d shell can be several times too narrow."]}, "run_times": {"this_property": ["HSE06 single point with band energies (12 atoms, 3×3×3 k-mesh, bands at 8 k-points, spin-polarised): 66 s on 16 vCPUs (Intel Xeon).", "PBEsol+U single point (12 atoms, 12 k-points, spin-polarised): 9 s on 4 vCPUs (Intel Xeon).", "HSE06 single point (12 atoms, 3×3×3 k-mesh, spin-polarised): 47 s on 16 vCPUs (Intel Xeon).", "r²SCAN single point with independent-particle optics (12 atoms, 160 k-points, 80-point k-mesh for the optics, 153 bands, k·p interpolation between the k-points, spin-polarised): 79 s on 16 vCPUs (Intel Xeon).", "r²SCAN single point with independent-particle optics (12 atoms, 160 k-points, 1 k-point for the optics, 37 empty bands, spin-polarised): 55 s on 16 vCPUs (Intel Xeon).", "Together these used 66 vCPU-minutes."]}}